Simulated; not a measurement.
{"formula": "Ca3AuAl3Si2", "space_group": "P-62m", "property": "Mössbauer parameters", "of": {"nucleus": "197Au"}, "method": {"name": "r²SCAN", "program": "dft", "known_error": "Those of linear gold(I) were 11 to 38% too small, and those of square-planar gold(III) up to 1.9 mm/s off, most of all where the measured one is near zero."}, "notes": ["Spin–orbit coupling is left out, which can move the gradients at and beside Au. In our tests it moved some heavy elements' by next to nothing, and Bi's in Bi₂Se₃ by over half.", "The line was fitted to shifts from −1.47 to +2.45 mm/s, so one outside that range may be further off."], "values": {"sites": {"Au": {"isomer_shift_mm_per_s": null, "quadrupole_splitting_mm_per_s": 0.16, "Vzz_1e21_V_per_m2": 1.49, "asymmetry": 0, "Vzz_axis": "along c"}}}, "structure": {"cell": {"a": 6.934, "c": 4.382}, "sites": [["Ca", "3f", 0.4274, 0, 0], ["Au", "1a", 0, 0, 0], ["Al", "3g", 0.7585, 0, 0.5], ["Si", "2d", "1/3", "2/3", 0.5]], "relaxed_in": "r²SCAN", "starting_structure": "a calculated one from the Alexandria database"}, "ground_state": {"method": "r²SCAN", "program": "dft", "energy_above_hull_meV_per_atom": 0, "magnetic_order": "none"}, "notes_on_the_results": {"notes": ["The parameters are for atoms at rest. Velocities are for the γ ray of 77.3 keV. The splitting has the sign of eQVzz, for the ground level's tabulated quadrupole moment Q of +547 mb (Stone, IAEA, INDC(NDS)-0833, 2021).", "At Au the isomer shift comes out as +4.29 mm/s.", "By Löwdin's projections in the DFT code, Au's d orbitals hold 9.50 electrons, and dxy + dx²−y² − (dxz + dyz)/2 − dz² is +0.09, with z along the axis of Vzz. These counts move charge from anions to cations, so they compare only between sites with like neighbours, and to about 0.03 electron. A positive imbalance makes Vzz more positive, but uneven p orbitals, which aren't counted, often outweigh it.", "The isomer shift is against a source in Pt, from the density at the nucleus by a straight line that is fitted to the measured shifts of 12 sites. It misses those by nearly a fifth of their range, so the shift isn't given as a value."]}, "run_times": {"this_property": ["r²SCAN single point with electric field gradients (9 atoms, 2,736 k-points): 76 s on 4 vCPUs (Intel Xeon).", "r²SCAN single point with electric field gradients on a coarser k-mesh as a check (9 atoms, 1,215 k-points): 24 s on 4 vCPUs (Intel Xeon).", "r²SCAN single point (9 atoms, 539 k-points): 17 s on 4 vCPUs (AMD EPYC).", "Together these used 7.8 vCPU-minutes."]}}